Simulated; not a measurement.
{"property": "hyperfine couplings of a paramagnetic defect, as ESR and ENDOR would see them", "host": "orthorhombic Si₂N₂O", "formula": "Si2N2O", "defect": "P on a site of Si next to an interstitial H", "symbol": "P_Si–H_i", "charge": 1, "spin_S": "1/2", "method": "Every coupling is calculated by DFT, and not measured, in the plane-wave PAW program VASP 6.6.1 (a patched build), with the tensors as in Szász, Hornos, Marsman and Gali (Phys. Rev. B 88, 075202). Each is under its method's name: the screened hybrid HSE06; DD-PBE0, an unscreened hybrid with a share of 1/ε∞ = 0.311 of exact exchange (with ε∞ from r²SCAN in our DFT code); the meta-GGA r²SCAN; or the GGA PBEsol. With less exact exchange a trapped carrier tends to spread further. The cell has 160 sites, on r²SCAN's lattice from our DFT code, with the Γ point alone, a cutoff of 400 eV and the PAW files H, N, O, P_GW and Si_GW. The starting structure and the spin came from an earlier search over sites, shapes and spins, in r²SCAN and HSE06 in our DFT code. HSE06 relaxed it at that spin, aiming at forces under 0.05 eV/Å. Each method was then made self-consistent at that one structure and spin, from HSE06's orbitals. The contact term includes VASP's perturbative term for the core's polarisation at N and O, which VASP finds with a GGA's potential in every method. It leaves out the frozen core's polarisation at P and Si. The calculation is scalar-relativistic, with no spin–orbit coupling, and so has no g shift and no orbital term. It has no vibrations either. Nuclear spins, moments and abundances are from EasySpin's table, after Stone (IAEA INDC(NDS)-0658 and 0650).", "lab_check": "For nuclei other than transition-metal guests' own, the method passed its check against 73 measured couplings of 45 centres: HSE06's median error in a coupling's size was 7%, with 65 within 30%. DD-PBE0's was 7%, r²SCAN's 10% and PBEsol's 19%. HSE06's median error in 16 measured quadrupole couplings' sizes was 8%, and 58 of 71 centres had the point group of their source's model. Signs weren't checked, and many of the measured values were read from abstracts or from others' tables. Another 8 measured centres have no finished calculation.", "known_error": "In tests in HSE06 on a few centres, the largest coupling of the atom with the most spin changed by up to 7% in a cell twice as large (5 centres, in SiC, AlN, Si₃N₄ and HfO₂), by up to 3% with a higher cutoff and finer grids (9 centres), and by under 1% when relaxed further (10). In the first two of those tests, weaker couplings changed by up to 11% and 6%. All of those were at the Γ point. For five more centres in smaller cells of InGaZnO₄, In₂O₃ and ZnO, three of them at a mean-value point, the higher cutoff and finer grids changed none by over 4%. In narrower gaps the spin reaches further, and the errors are larger: for Se⁺ in Si, in PBEsol, 512 sites on a mesh changed the nearest Si's coupling by about 20%, and a weaker one by over a factor of two. Each PAW file was tested on a few small radicals or free ions, against all-electron X2C in PySCF in the same functional, with the coupling's operator by our own code. Each isotope below has VASP's error in a for the worst test with s-like spin, and for the worst with pure p or d spin, whose a comes from polarisation alone, where there was such a test. Those errors are percentages of the all-electron HSE06 value, and a positive one lies on the side away from zero. With p or d spin, much of r²SCAN's and PBEsol's difference from HSE06 in a is this error in the core's treatment, so b and the atoms' spins compare the functionals more fairly. The field gradients weren't tested in that way. Quadrupole couplings of B, Zn, Ga, Ge and In may be somewhat off. Searching 61 defects again, with three times the random moves, found a lower state at 7 of their 183 stable charges (4%).", "definitions": "Couplings are for H = S·A·I, with the state's whole spin S, and include the sign of the isotope's magnetic moment. The isotropic part a is the contact term. The axial part b is half of the dipolar principal value of largest size, so an axial tensor has a + 2b along its axis and a − b across it. At g = 2, 28.0 MHz splits a line by 1 mT. Vzz is the electric field gradient's principal value of largest size, and η is |Vxx − Vyy|/|Vzz|. In the methods other than HSE06, b and Vzz are from the principal values whose axes lie nearest to HSE06's. An atom's spin is the net spin, in electrons, of all the space that is nearer to it than to any other atom, so a vacancy's is shared among its neighbours. The parts by angular momentum are those within its PAW sphere, which misses much of a diffuse orbital and can take in some of a neighbour's. Places are in Å from the defect's middle. They and the axes are in the Cartesian frame of the primitive cell below. A small v is a vacancy.", "notes": ["In the search this charge was never the lowest, at any Fermi level in the gap, so it would be seen only out of equilibrium, as after light or irradiation."], "structure_in_HSE06": {"in_words": "One P lies on a 4-fold site of Si, with 1 O at 1.55 Å and 3 N at 1.64 Å. One H lies between the sites, with 3 O at 2.40 to 2.82 Å, 3 N at 2.52 to 2.84 Å and 1 Si at 2.82 Å. Those two atoms are 3.09 Å apart.", "atoms_as_element_x_y_z_spin": ["P 0.82 1.31 -0.01 0.00", "H -0.82 -1.31 0.01 0.86", "O -0.71 1.08 0.21 0.02", "N 1.17 1.43 -1.60 0.00", "N 1.64 0.09 0.72 0.01", "N 1.18 2.74 0.73 0.00"]}, "spin_on_all_atoms_by_element": {"HSE06": {"H": 0.86, "N": 0.09, "O": 0.05, "P": 0.0, "Si": 0.0}, "DD-PBE0": {"H": 0.86, "N": 0.09, "O": 0.05, "P": 0.0, "Si": 0.0}, "r²SCAN": {"H": 0.84, "N": 0.11, "O": 0.06, "P": 0.0, "Si": 0.0}, "PBEsol": {"H": 0.82, "N": 0.11, "O": 0.06, "P": 0.0, "Si": 0.01}}, "isotopes": {"¹H": {"I": "1/2", "γ/2π_MHz/T": 42.577, "natural_abundance_percent": 99.9885, "tests_on_radicals": {"with s-like spin": {"all_electron_a_in_HSE06_MHz": 1440, "VASP's_error_percent": {"HSE06": 0, "r²SCAN": 1, "PBEsol": 0}}}}, "³¹P": {"I": "1/2", "γ/2π_MHz/T": 17.251, "natural_abundance_percent": 100.0, "tests_on_radicals": {"with s-like spin": {"all_electron_a_in_HSE06_MHz": 1159, "VASP's_error_percent": {"HSE06": 2, "r²SCAN": -4, "PBEsol": 3}}, "with pure p spin": {"all_electron_a_in_HSE06_MHz": 131, "VASP's_error_percent": {"HSE06": 14, "r²SCAN": -21, "PBEsol": 31}}, "VASP's_error_in_b_in_HSE06_percent": -1}}, "¹⁷O": {"I": "5/2", "γ/2π_MHz/T": -5.774, "Q_barn": -0.0256, "natural_abundance_percent": 0.038, "tests_on_radicals": {"with s-like spin": {"all_electron_a_in_HSE06_MHz": -275, "VASP's_error_percent": {"HSE06": 3, "r²SCAN": 15, "PBEsol": 6}}, "with pure p spin": {"all_electron_a_in_HSE06_MHz": -58.8, "VASP's_error_percent": {"HSE06": 5, "r²SCAN": 69, "PBEsol": 19}}, "VASP's_error_in_b_in_HSE06_percent": 2}}, "¹⁴N": {"I": "1", "γ/2π_MHz/T": 3.078, "Q_barn": 0.02044, "natural_abundance_percent": 99.632, "tests_on_radicals": {"with s-like spin": {"all_electron_a_in_HSE06_MHz": 127, "VASP's_error_percent": {"HSE06": 2, "r²SCAN": 13, "PBEsol": 5}}, "with pure p spin": {"all_electron_a_in_HSE06_MHz": 26.2, "VASP's_error_percent": {"HSE06": 6, "r²SCAN": 67, "PBEsol": 22}}, "VASP's_error_in_b_in_HSE06_percent": 3}}, "²⁹Si": {"I": "1/2", "γ/2π_MHz/T": -8.465, "natural_abundance_percent": 4.6832, "tests_on_radicals": {"with s-like spin": {"all_electron_a_in_HSE06_MHz": -416, "VASP's_error_percent": {"HSE06": 1, "r²SCAN": -5, "PBEsol": 2}}, "with pure p spin": {"all_electron_a_in_HSE06_MHz": -145, "VASP's_error_percent": {"HSE06": 3, "r²SCAN": -15, "PBEsol": 8}}, "VASP's_error_in_b_in_HSE06_percent": -1}}}, "about_the_shells": "No symmetry was imposed on the runs. The approximate point group has those of the crystal's operations that keep the nearby atoms within 0.07 Å (0.2 Å in a flexible network, if its bonds match), and the main spins and their couplings within 15%, in HSE06 or on a mesh if one was run. Spins and tensors are averaged over it, since the supercell and its k-point often have less symmetry than the defect. Where they split like nuclei by more than that, the group found is too low. A shell is the nuclei of one element that lie about as far from the defect's middle and whose principal values match within about 5% of the largest, by symmetry or by chance. Its values are their mean, and its place, neighbours and axis are those of one of them. Only the defect's own atoms, those with the most spin and the most strongly coupled are given, and none that lies nearly as close to the defect's image in the next cell. The values are for one frozen structure, whose spin can be gathered on fewer atoms than ESR finds. A real centre that hops or tunnels between like distortions shows their average, and one on another of the host's sites may differ.", "approximate_point_group": "C1", "shells": [{"nucleus": "¹H", "count": 1, "role": "the defect's own and the one with the most spin in HSE06", "place_Å": "-0.82 -1.31 0.01", "neighbours": "2 O at 2.40 to 2.44 Å and 2 N at 2.52 to 2.54 Å", "spin_on_each_atom": {"HSE06": 0.858, "DD-PBE0": 0.861, "r²SCAN": 0.839, "PBEsol": 0.825}, "spin_in_its_sphere_in_HSE06": {"s": 0.38}, "isotropic_a_MHz": {"HSE06": 1421, "DD-PBE0": 1423, "r²SCAN": 1411, "PBEsol": 1319}, "axial_b_MHz": {"HSE06": 0.78, "DD-PBE0": 0.78, "r²SCAN": 0.7, "PBEsol": 0.76}, "principal_values_in_HSE06_MHz": [1422, 1420, 1419]}, {"nucleus": "³¹P", "count": 1, "role": "the defect's own", "place_Å": "0.82 1.31 -0.01", "from_the_nearest_atom_with_the_most_spin_Å": 3.09, "neighbours": "1 O at 1.55 Å and 3 N at 1.64 Å", "spin_on_each_atom": {"HSE06": 0.0, "DD-PBE0": 0.0, "r²SCAN": 0.001, "PBEsol": 0.001}, "isotropic_a_MHz": {"HSE06": 0.46, "DD-PBE0": 0.34, "r²SCAN": 0.14, "PBEsol": 0.78}, "axial_b_MHz": {"HSE06": 1.19, "DD-PBE0": 1.19, "r²SCAN": 1.26, "PBEsol": 1.2}, "principal_values_in_HSE06_MHz": [2.84, -0.88, -0.59], "axis_of_b_in_HSE06": "0.40 0.91 -0.09"}, {"nucleus": "¹⁷O", "count": 1, "place_Å": "-0.71 1.08 0.21", "from_the_nearest_atom_with_the_most_spin_Å": 2.4, "neighbours": "1 P at 1.55 Å and 1 Si at 1.68 Å", "spin_on_each_atom": {"HSE06": 0.022, "DD-PBE0": 0.022, "r²SCAN": 0.025, "PBEsol": 0.026}, "spin_in_its_sphere_in_HSE06": {"s": 0.002, "p": 0.016}, "isotropic_a_MHz": {"HSE06": -15.8, "DD-PBE0": -15.9, "r²SCAN": -18.9, "PBEsol": -15.7}, "core's_part_of_a_in_HSE06_MHz": 2.69, "axial_b_MHz": {"HSE06": -3.96, "DD-PBE0": -3.94, "r²SCAN": -4.53, "PBEsol": -4.12}, "principal_values_in_HSE06_MHz": [-23.7, -11.8, -11.8], "axis_of_b_in_HSE06": "0.06 0.98 0.17", "quadrupole_coupling_eQVzz/h_MHz": {"HSE06": -7.71, "DD-PBE0": -7.77, "r²SCAN": -7.51, "PBEsol": -7.26}, "η_in_HSE06": 0.11}, {"nucleus": "¹⁷O", "count": 1, "place_Å": "-0.79 -2.26 -2.24", "from_the_nearest_atom_with_the_most_spin_Å": 2.44, "neighbours": "2 Si at 1.62 Å", "spin_on_each_atom": {"HSE06": 0.02, "DD-PBE0": 0.02, "r²SCAN": 0.022, "PBEsol": 0.023}, "spin_in_its_sphere_in_HSE06": {"s": 0.002, "p": 0.015}, "isotropic_a_MHz": {"HSE06": -16.0, "DD-PBE0": -16.2, "r²SCAN": -18.9, "PBEsol": -15.7}, "core's_part_of_a_in_HSE06_MHz": 2.45, "axial_b_MHz": {"HSE06": -3.64, "DD-PBE0": -3.63, "r²SCAN": -4.14, "PBEsol": -3.82}, "principal_values_in_HSE06_MHz": [-23.3, -12.4, -12.3], "axis_of_b_in_HSE06": "0.00 0.34 0.94", "quadrupole_coupling_eQVzz/h_MHz": {"HSE06": -5.33, "DD-PBE0": -5.37, "r²SCAN": -5.08, "PBEsol": -5.0}, "η_in_HSE06": 0.05}, {"nucleus": "¹⁴N", "count": 1, "place_Å": "1.17 -2.71 0.75", "from_the_nearest_atom_with_the_most_spin_Å": 2.54, "neighbours": "3 Si at 1.71 to 1.74 Å", "spin_on_each_atom": {"HSE06": 0.031, "DD-PBE0": 0.031, "r²SCAN": 0.037, "PBEsol": 0.037}, "spin_in_its_sphere_in_HSE06": {"s": 0.002, "p": 0.022}, "isotropic_a_MHz": {"HSE06": 6.26, "DD-PBE0": 6.4, "r²SCAN": 7.72, "PBEsol": 6.05}, "core's_part_of_a_in_HSE06_MHz": -1.68, "axial_b_MHz": {"HSE06": 1.97, "DD-PBE0": 1.96, "r²SCAN": 2.34, "PBEsol": 2.13}, "principal_values_in_HSE06_MHz": [10.2, 4.3, 4.29], "axis_of_b_in_HSE06": "0.81 -0.50 0.31", "quadrupole_coupling_eQVzz/h_MHz": {"HSE06": -2.27, "DD-PBE0": -2.29, "r²SCAN": -2.15, "PBEsol": -2.08}, "η_in_HSE06": 0.12}, {"nucleus": "¹⁴N", "count": 1, "place_Å": "-2.76 -2.74 0.76", "from_the_nearest_atom_with_the_most_spin_Å": 2.52, "neighbours": "3 Si at 1.72 to 1.73 Å", "spin_on_each_atom": {"HSE06": 0.032, "DD-PBE0": 0.032, "r²SCAN": 0.038, "PBEsol": 0.038}, "spin_in_its_sphere_in_HSE06": {"s": 0.002, "p": 0.023}, "isotropic_a_MHz": {"HSE06": 5.95, "DD-PBE0": 6.1, "r²SCAN": 7.36, "PBEsol": 5.58}, "core's_part_of_a_in_HSE06_MHz": -1.74, "axial_b_MHz": {"HSE06": 2.03, "DD-PBE0": 2.02, "r²SCAN": 2.41, "PBEsol": 2.19}, "principal_values_in_HSE06_MHz": [10.0, 3.93, 3.92], "axis_of_b_in_HSE06": "0.81 0.49 -0.32", "quadrupole_coupling_eQVzz/h_MHz": {"HSE06": -2.21, "DD-PBE0": -2.23, "r²SCAN": -2.09, "PBEsol": -2.02}, "η_in_HSE06": 0.07}, {"nucleus": "²⁹Si", "count": 1, "place_Å": "-3.63 -1.47 -0.01", "from_the_nearest_atom_with_the_most_spin_Å": 2.82, "neighbours": "1 O at 1.62 Å and 3 N at 1.72 to 1.74 Å", "spin_on_each_atom": {"HSE06": -0.001, "DD-PBE0": -0.001, "r²SCAN": -0.001, "PBEsol": 0.0}, "spin_in_its_sphere_in_HSE06": {"p": -0.001, "d": -0.001}, "isotropic_a_MHz": {"HSE06": -1.58, "DD-PBE0": -1.58, "r²SCAN": -1.82, "PBEsol": -1.35}, "axial_b_MHz": {"HSE06": -0.55, "DD-PBE0": -0.55, "r²SCAN": -0.58, "PBEsol": -0.58}, "principal_values_in_HSE06_MHz": [-2.69, -1.05, -1.01], "axis_of_b_in_HSE06": "0.99 0.06 0.08"}, {"nucleus": "²⁹Si", "count": 1, "place_Å": "2.06 -1.47 -0.02", "from_the_nearest_atom_with_the_most_spin_Å": 2.88, "neighbours": "1 O at 1.61 Å and 3 N at 1.71 to 1.78 Å", "spin_on_each_atom": {"HSE06": -0.001, "DD-PBE0": -0.001, "r²SCAN": -0.001, "PBEsol": 0.0}, "spin_in_its_sphere_in_HSE06": {"p": -0.001}, "isotropic_a_MHz": {"HSE06": -1.43, "DD-PBE0": -1.42, "r²SCAN": -1.62, "PBEsol": -1.24}, "axial_b_MHz": {"HSE06": -0.51, "DD-PBE0": -0.52, "r²SCAN": -0.53, "PBEsol": -0.53}, "principal_values_in_HSE06_MHz": [-2.46, -0.95, -0.88], "axis_of_b_in_HSE06": "1.00 -0.07 -0.07"}], "agreement_between_methods": {"about": "Each is against HSE06. The overlap is 1 − Σ|s − s′|/Σ(|s| + |s′|) over all atoms, and is 1 where their spins are the same. The counts and the mean are over the shells above that have a principal value of 5 MHz or more in HSE06, and the mean is of the changes' sizes, in the principal value whose axis lies nearest to that of HSE06's largest.", "DD-PBE0": {"overlap_of_the_atoms'_spins": 1.0, "shells_with_the_same_sign_of_a": "5 of 5", "same_strongest_shell": true, "mean_change_in_the_largest_principal_value_percent": 1}, "r²SCAN": {"overlap_of_the_atoms'_spins": 0.98, "shells_with_the_same_sign_of_a": "5 of 5", "same_strongest_shell": true, "mean_change_in_the_largest_principal_value_percent": 16}, "PBEsol": {"overlap_of_the_atoms'_spins": 0.97, "shells_with_the_same_sign_of_a": "5 of 5", "same_strongest_shell": true, "mean_change_in_the_largest_principal_value_percent": 2}}, "host_crystal": {"space_group": "Cmc2_1", "primitive_cell_Å": ["0.0000 0.0000 4.8559", "4.4423 2.7505 0.0000", "-4.4423 2.7505 0.0000"], "supercell_matrix": [[-2, 2, 1], [-2, -2, -1], [0, -2, 1]], "nearest_image_Å": 13.5}, "run_times": ["a rough start in PBEsol or PBEsol+U, an HSE06 relaxation, and the couplings in HSE06 and then in the three other methods, in VASP (161 atoms): 5,315 s on 16 vCPUs (AMD EPYC)."]}